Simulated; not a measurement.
{"formula": "CeAuN", "space_group": "P4/nmm", "property": "electric field gradients and quadrupole couplings", "method": {"name": "r²SCAN", "program": "dft", "known_error": "These runs use's own PAW data, which differ from the ground state's."}, "notes": ["The gradients are for atoms at rest. Vzz is the tensor's principal value of largest size. A coupling is the size of eQVzz/h, for the isotope's tabulated quadrupole moment Q (Stone, IAEA, INDC(NDS)-0833, 2021).", "Spin–orbit coupling is left out, which can move the gradients at and beside Ce and Au. In our tests it moved some heavy elements' by next to nothing, and Bi's in Bi₂Se₃ by over half."], "caution": "The crystal's structure or ground state is in some doubt; see the notes after the results.", "values": {"sites": {"Ce": {"Vzz_1e21_V_per_m2": null}, "Au": {"Vzz_1e21_V_per_m2": 13.2, "asymmetry": 0.0, "Vzz_axis": "along c (towards a neighbouring Ce)", "isotope": "197Au", "quadrupole_coupling_size_MHz": 174, "highest_NQR_line_MHz": 87.2}, "N": {"Vzz_1e21_V_per_m2": 0.43, "asymmetry": 0.0, "isotope": "14N", "quadrupole_coupling_size_MHz": 0.211, "highest_NQR_line_MHz": 0.158}}}, "structure": {"origin_choice": 2, "cell": {"a": 3.949, "c": 7.293}, "sites": [["Ce", "2c", 0.25, 0.25, 0.1534], ["Au", "2c", 0.25, 0.25, 0.5812], ["N", "2a", 0.75, 0.25, 0]], "relaxed_in": "r²SCAN", "starting_structure": "a calculated one, made by putting other elements into a structure from the Materials Project or the Crystallography Open Database and relaxing it with the learned potential PET-OMat"}, "ground_state": {"method": "r²SCAN", "program": "dft", "energy_above_hull_meV_per_atom": 4, "magnetic_order": "none"}, "notes_on_the_results": {"notes": ["In 10²¹ V/m², Vzz comes out as +8.3 (asymmetry 0.00) at Ce. That isn't given as a value, since the f shell may be partly filled, and this calculation can't be relied on for which of its orbitals are filled.", "By Löwdin's projections in the DFT code, Au's d orbitals hold 9.74 electrons, and dxy + dx²−y² − (dxz + dyz)/2 − dz² is +0.02, with z along the axis of Vzz. These counts move charge from anions to cations, so they compare only between sites with like neighbours, and to about 0.03 electron. A positive imbalance makes Vzz more positive, but uneven p orbitals, which aren't counted, often outweigh it.", "The gradient at Au is less sure than the known error says. Those of linear gold(I) were 11 to 38% too small, and those of square-planar gold(III) up to 1.9 mm/s off, most of all where the measured one is near zero.", "The remaining notes are on the crystal's structure and ground state.", "In r²SCAN, a gap as narrow as this crystal's is often half the real one, or less."]}, "run_times": {"this_property": ["r²SCAN single point with electric field gradients (6 atoms, 384 k-points): 15 s on 4 vCPUs (Intel Xeon).", "r²SCAN single point (6 atoms, 384 k-points): 34 s on 4 vCPUs (Intel Xeon).", "Together these used 3.3 vCPU-minutes."]}}